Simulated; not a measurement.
{"formula": "AcScMgGe2", "space_group": "I-4m2", "property": "band gap", "method": {"name": "HSE06, without phonons or spin–orbit coupling", "program": "dft", "known_error": "In our tests HSE06 closed several narrow gaps, of up to 0.3 eV, and an optical one of 0.75 eV. A zero can also be false where the real crystal has a lower symmetry."}, "structure": {"cell": {"a": 4.457, "c": 12.143}, "sites": [["Ac", "2a", 0, 0, 0], ["Sc", "2c", 0, 0.5, 0.25], ["Mg", "2d", 0, 0.5, 0.75], ["Ge", "4e", 0, 0, 0.3839]], "relaxed_in": "r²SCAN", "starting_structure": "a calculated one from the Alexandria database"}, "values": {"band_gap_eV": 0.0, "band_gap_with_spin_orbit_eV": null}, "ground_state": {"method": "r²SCAN", "program": "dft", "energy_above_hull_meV_per_atom": 13, "band_gap_eV": 0.0, "band_gap_with_spin_orbit_eV": 0.0, "magnetic_order": "none"}, "notes_on_the_results": {"notes": ["HSE06 with spin–orbit coupling wasn't run, since so plain a metal would have no gap with it either."]}, "run_times": {"this_property": ["HSE06 single point with band energies (5 atoms, 147 k-points, bands at 4 k-points): 32 s on 16 vCPUs (Intel Xeon)."]}}